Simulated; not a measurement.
{"subject": "Segregation of F to the coincidence interface of Rh(111) with O-terminated α-quartz SiO2(0001)", "series": ["Guests at the coincidence interface of Rh(111) with O-terminated α-quartz SiO2(0001), in which the guest changes", "F at the interfaces of Rh (fcc), in which the other material or the faces that meet changes"], "method": "Plane-wave PAW r²SCAN, at a cutoff of 570 eV, with no spin–orbit coupling, zero-point energy or entropy. The periodic cell has 160 sites and one guest for every 0.81 nm² of the interface, 9.7 Å from its images. Its size is fixed, and its second interface, whose atoms are held, is 14.8 Å away across the Rh. The learned potential PET-MAD proposed forms at the interface from 100 starts, and from more in a second search. r²SCAN relaxed 9 of those forms, mostly the likeliest to be lowest. The perfect crystal, in a cell of 108 sites, was searched likewise. The starts had the guest both on sites and in holes, and an atom that it replaces goes to the perfect crystal. A guest beside a vacancy wasn't tried, and a large one may lie lower there. Nor was it tried on the sites of the SiO2 or inside that, where it may lie lower. Relaxations ran to 0.015 eV/Å, looser than the program's default, on 6 k-points with a Gaussian smearing of 0.25 eV. Each energy is a single point on 28 k-points, at a smearing of 0.15 eV, with a search for lower electronic states, extrapolated to no smearing. In those the program solves a few k-points and interpolates to the rest, which isn't its default, and the search's trials take a coarser mesh. The other cells' meshes are about as dense. The other methods are such single points on r²SCAN's lowest structures, scaled to their own volume of Rh: PBEsol (510 eV, lengths × 0.9943) and RPBE (510 eV, lengths × 1.0142). Neighbours are an element's atoms up to 1.25 times as far as its nearest. A segregation energy is a form's energy less that of the guest's lowest form in the perfect crystal, so a negative one means that the interface binds it. Whether the guest would dissolve or precipitate isn't tested.", "known_errors": "In our tests on 6 cases at interfaces, twice the area moved the lowest segregation energy by 0.04 eV on average (8% of the mean size, and at most 0.11 eV), and the change in the work of separation by 0.07 eV on average (8% of the mean size, and at most 0.18 eV). Harder searches on other potentials found a form over 0.05 eV lower, in the bulk or at the interface, in none of 20 random cases, and on the faces in 4 of 20. None of those tests had a compound wire or SiO2. ", "lab_check": "Too few measurements could be compared to pass or fail our segregation energies at interfaces. Against the only one, a loosely measured enthalpy at Al's interface with Al₂O₃, r²SCAN bound the guest too weakly, by 57% of the measured size.", "clean_interface": {"method": "r²SCAN", "surface_cells_of_wire_and_partner": [13, 4], "angle_between_their_shortest_lattice_vectors_deg": 13.9, "wire_strain_percent": 0, "partner_principal_strains_percent": [-1.5, -1.5], "wire_thickness_A": 14.8, "partner_thickness_A": 11.1, "wire_atoms_in_a_full_layer": 13, "wire_atoms_added_at_the_interface": 1, "wires_outer_layers": [{"atoms": 1, "spacing_from_the_partners_first_layer_A": -0.61}, {"atoms": 13, "spacing_from_the_partners_first_layer_A": 1.71}], "pairs_across_the_interface": {"Rh-O": {"shortest_A": 1.97, "within_2.5_A": {"pairs_per_nm2": 20.9, "mean_A": 2.13}}, "Rh-Si": {"shortest_A": 2.73, "within_3.04_A": {"pairs_per_nm2": 3.7, "mean_A": 2.9}}}, "parted_face": "The faces keep the interface's own arrangement or number of atoms, so they aren't both perfect.", "work_of_adhesion_against_a_perfect_face_J_m2": 3.69, "work_of_parting_one_layer_within_the_wire_J_m2": 4.72, "bonds_that_the_partners_bare_face_formed_A": {"O-O": [1.61, 1.61, 1.61, 1.61]}, "found_by": "learned potentials' searches over translations and the number of the wire's atoms, with the lowest forms relaxed in r²SCAN. The orientation and termination were chosen, and the interface was kept sharp."}, "doubts": ["Some of these results are doubtful; see the notes after them."], "in_the_perfect_crystal": [{"form": "in place of Rh", "r²SCAN": {"site_without_the_guest": {"neighbours": "12 Rh at a mean 2.69 Å", "Voronoi_volume_A3": 13.7}, "guest_off_that_site_A": 0.56, "guest_to_neighbours_A": {"Rh": [2.29, 2.31, 2.31, 2.75, 2.75, 2.76, 2.76, 2.77, 2.77]}, "guest_Voronoi_volume_A3": 13.7, "largest_move_of_the_host_A": 0.06, "guest_Bader_charge_e": -0.68}}, {"form": "interstitial", "r²SCAN": {"nearest_site_of_the_clean_cell_A": 1.64, "guest_to_neighbours_A": {"Rh": [1.99, 1.99, 1.99, 1.99]}, "guest_Voronoi_volume_A3": 11.0, "largest_move_of_the_host_A": 0.34, "guest_Bader_charge_e": -0.65, "above_the_lowest_eV": 1.42}}], "at_the_interface": [{"form": "near a site of O, whose atom it has pushed into a hole, 1.6 Å from the plane, towards the SiO2", "such_places_per_nm2": 1.23, "note": "The guest or the wire has displaced an atom of the other material, so the interface is no longer sharp.", "r²SCAN": {"site_without_the_guest": {"neighbours": "1 Si at a mean 1.61 Å and 2 Rh at a mean 2.14 Å", "Voronoi_volume_A3": 12.7}, "guest_to_the_pushed_atom_A": 2.5, "guest_off_that_site_A": 0.83, "guest_to_neighbours_A": {"Si": [1.58]}, "guest_Voronoi_volume_A3": 14.2, "largest_move_of_the_host_but_for_the_pushed_atom_A": 0.42, "guest_Bader_charge_e": -0.88, "segregation_energy_eV": -3.2}}, {"form": "interstitial, 1.9 Å from the plane, towards the SiO2", "such_places_per_nm2": 1.23, "r²SCAN": {"nearest_site_of_the_clean_cell_A": 1.57, "guest_to_neighbours_A": {"Si": [1.6]}, "guest_Voronoi_volume_A3": 15.6, "largest_move_of_the_host_A": 1.02, "guest_Bader_charge_e": -0.88, "segregation_energy_eV": -3.03}}, {"form": "off its site, on the plane, with one Rh site left empty 1.5 Å away", "such_places_per_nm2": 1.23, "r²SCAN": {"site_without_the_guest": {"neighbours": "1 O at a mean 2.17 Å and 9 Rh at a mean 2.66 Å", "Voronoi_volume_A3": 13.6}, "guest_off_that_site_A": 1.5, "guest_to_neighbours_A": {"Rh": [2.02, 2.1], "O": [2.52, 2.66, 2.74, 2.75], "Si": [2.69]}, "guest_Voronoi_volume_A3": 14.8, "largest_move_of_the_host_A": 0.86, "guest_Bader_charge_e": -0.64, "segregation_energy_eV": -2.93}}, {"form": "interstitial, 1.1 Å from the plane, towards the SiO2", "such_places_per_nm2": 1.23, "r²SCAN": {"nearest_site_of_the_clean_cell_A": 1.83, "guest_to_neighbours_A": {"Si": [1.75], "Rh": [2.16], "O": [2.38, 2.42, 2.42, 2.45, 2.65]}, "guest_Voronoi_volume_A3": 13.7, "largest_move_of_the_host_A": 0.65, "guest_Bader_charge_e": -0.81, "segregation_energy_eV": -2.91}}, {"form": "interstitial, 0.6 Å from the plane, towards the SiO2", "such_places_per_nm2": 1.23, "r²SCAN": {"nearest_site_of_the_clean_cell_A": 1.89, "guest_to_neighbours_A": {"Rh": [2.0, 2.28], "O": [2.51, 2.57, 2.58, 2.73, 2.81, 2.83, 3.04], "Si": [2.65, 3.02, 3.15]}, "guest_Voronoi_volume_A3": 12.5, "largest_move_of_the_host_A": 0.82, "guest_Bader_charge_e": -0.64, "segregation_energy_eV": -2.79}}, {"form": "in place of Rh, on the plane (the roomiest site)", "such_places_per_nm2": 1.23, "r²SCAN": {"site_without_the_guest": {"neighbours": "1 O at a mean 2.27 Å and 9 Rh at a mean 2.69 Å", "Voronoi_volume_A3": 14.9}, "guest_off_that_site_A": 1.28, "guest_to_neighbours_A": {"Rh": [2.07, 2.11], "O": [2.69, 2.9, 2.95, 3.07, 3.13, 3.15, 3.15]}, "guest_Voronoi_volume_A3": 16.3, "largest_move_of_the_host_A": 0.81, "guest_Bader_charge_e": -0.63, "segregation_energy_eV": -2.71}}, {"form": "interstitial, 0.7 Å from the plane, towards the SiO2", "such_places_per_nm2": 1.23, "r²SCAN": {"nearest_site_of_the_clean_cell_A": 2.02, "guest_to_neighbours_A": {"Rh": [2.07, 2.2], "O": [2.47, 2.5, 2.74, 2.81, 2.95, 3.08], "Si": [2.79, 3.13, 3.22]}, "guest_Voronoi_volume_A3": 14.6, "largest_move_of_the_host_A": 0.3, "guest_Bader_charge_e": -0.64, "segregation_energy_eV": -2.51}}, {"form": "off its site, on the plane, with one Rh site (the tightest) left empty 1.5 Å away", "such_places_per_nm2": 1.23, "r²SCAN": {"site_without_the_guest": {"neighbours": "2 O at a mean 2.09 Å and 9 Rh at a mean 2.76 Å", "Voronoi_volume_A3": 13.0}, "guest_off_that_site_A": 1.52, "guest_to_neighbours_A": {"Rh": [2.01, 2.04], "Si": [2.41], "O": [2.5, 2.5, 2.61, 2.67, 3.03]}, "guest_Voronoi_volume_A3": 13.8, "largest_move_of_the_host_A": 0.94, "guest_Bader_charge_e": -0.63, "segregation_energy_eV": -2.06}}], "lowest_form": {"segregation_energy_eV": {"r²SCAN": -3.03, "PBEsol": -3.22, "RPBE": -2.99}, "agreement": "The methods agree on the sign. In r²SCAN, PBEsol and RPBE the interface binds the guest. They span 0.23 eV, or 7% of the largest."}, "cohesion": {"method": "The cell is parted between its two materials by 13 Å of vacuum, with a dipole correction, and relaxed. The change in the work of separation is the guest's energy on the faces less that in its lowest form at the interface (Rice and Wang's measure), so a positive one strengthens it and a negative one embrittles it. This is ideal brittle parting, with no plasticity, and it matters only as far as the guest gathers there. r²SCAN relaxed 3 of the potential's forms on the faces. Places that would also send a loosely bound Rh atom of the face to the perfect crystal aren't counted. The two materials stay joined at the cell's second interface.", "lab_check": "This sort missed its lab check, of the sign of a guest's effect on adhesion. With the guest in the lowest form that counted on either face, r²SCAN (in some cases r²SCAN+rVV10) had the right sign in 12 of 13 cases where it lowers a measured adhesion, and in 6 of 11 where it raises one (3 of 11 before we found values on oxides' faces unsound, and stopped counting them). With the guest kept on the wire's face those were 9 of 13 and 9 of 11. Most of the measurements are loose, and a bare face can be far more reactive than a real one.", "doubts": ["The bare oxygen-rich face is far more reactive than a real one, and the lowest way of pairing its oxygens wasn't searched for.", "Some of these results are doubtful; see the notes after them."], "with_the_guest_on_the_face_of_the_wire": {"form": "added, 1.8 Å beyond the outermost plane of the face of Rh, which is only of adatoms", "r²SCAN": {"guest_to_neighbours_A": {"Rh": [1.86]}, "largest_move_of_the_host_A": 0.04, "guest_Bader_charge_e": -0.57, "change_in_work_function_eV": 1.42, "segregation_energy_eV": -4.23}, "change_in_work_of_separation_eV_per_guest": {"r²SCAN": -1.2, "PBEsol": -1.46, "RPBE": -1.4}, "at_this_coverage": {"r²SCAN": {"J_m2": -0.24, "percent_of_the_clean_work": -6.0}}, "agreement": "The methods agree on the sign. In r²SCAN, PBEsol and RPBE it lowers the work of this parting, which may not be the easiest. They span 0.26 eV, or 18% of the largest."}, "with_the_guest_on_the_face_of_the_other_material": "No value is given. That parting may be the easier one.", "notes_on_the_results": {"doubts": ["In r²SCAN, on the faces, the cell without the guest is magnetic, which may be an artefact.", "So its faces are metastable, and the value of a guest that disturbs them is unsure by up to about 3.2 eV.", "The clean cell has one extra Rh atom in a pocket of the oxide, which the cut leaves as a loosely bound adatom. "]}}, "structure": {"about": "The lowest form at the interface, relaxed in r²SCAN, in Å, from the guest outwards. The interface is normal to z.", "cell": [[9.406, 2.327, 0.0], [-6.718, 6.982, 0.0], [1.248, 0.172, 25.909]], "atoms": "F 0.00 0.00 0.00; Si -0.54 1.49 0.25; O 1.05 1.10 -1.85; O -1.42 1.23 1.56; O 0.69 2.45 0.66; O -1.45 2.12 -0.89; O -0.05 -2.70 0.48; Rh -0.30 0.14 -2.86; O 0.29 -1.16 2.73; O -2.26 -1.87 -0.68; Si 0.81 -2.38 1.80; O 3.07 0.06 -0.51; O 1.88 0.94 2.44; O 2.31 -1.95 1.33; Si 3.12 -1.49 0.03; Si 1.94 2.37 1.67; Si -1.53 -3.15 0.02; Si 1.00 0.08 3.50; Rh 2.56 0.16 -2.67; Rh 1.17 -2.13 -2.83; Si -2.93 1.18 2.05; Rh -1.60 -2.06 -2.77; O 2.76 -2.49 -1.18; Rh -1.59 2.49 -2.83; Rh 1.12 2.64 -2.92; Rh -2.93 0.20 -2.87; O -3.35 -0.34 2.39; O 3.28 2.63 0.79; O -0.20 0.92 4.19; O -3.92 1.71 0.89; O -4.31 -0.08 -1.09; O -2.28 -3.60 1.39; O 0.82 -3.71 2.70; O -1.59 -4.40 -1.04; O 1.87 3.51 2.80; O -3.01 2.12 3.35; O 4.74 -1.50 0.49; O 1.96 -0.40 4.69; Si -5.01 1.06 -0.09; Rh 5.10 0.36 -0.48; Rh -0.21 -1.41 -4.94; Rh 1.13 0.93 -5.01; Rh 3.84 -2.16 -2.89; Rh -1.58 0.93 -5.01; Si -3.73 -1.30 3.63; O -2.45 -1.49 4.60; Si -2.19 3.44 3.79; Rh -4.26 2.50 -2.90; Rh 2.46 -1.38 -5.03; Si -0.38 1.85 5.50; O -1.32 -3.79 4.31; O 3.44 -2.44 4.15; Rh 5.14 0.13 -2.94; O 5.19 -0.36 2.94; Rh -2.91 -1.40 -5.04; Rh -0.25 3.27 -5.03; O -5.50 2.19 -1.15; O -1.20 3.16 5.03; Si 5.63 -1.53 1.90; Si -1.70 -2.67 5.41; Si 2.91 -1.52 5.35; Rh -5.56 0.15 -2.94; Rh 1.09 -3.72 -5.00; Rh 3.80 0.93 -5.04; Rh -1.55 -3.73 -4.95; O 1.11 2.17 6.04; O -0.39 -2.16 6.20; Rh -2.92 3.25 -5.00; O 5.41 -2.97 2.55; Rh -4.26 0.96 -5.06; O -4.94 -0.63 4.48; O -1.19 1.18 6.72; O -3.65 1.11 5.98; O 2.14 -2.46 6.39; Rh 1.11 -0.61 -7.17; Rh 5.16 -1.42 -5.00; Rh 6.50 -2.12 -2.79; Rh -1.57 -0.60 -7.19; Rh -0.23 1.73 -7.21; O 4.15 -0.81 6.09; Si -5.10 0.60 5.54; Rh -0.24 -2.94 -7.15; Si 0.78 -2.63 7.23; Rh 2.45 1.72 -7.20; O -5.90 1.79 4.81; Si -2.71 1.33 7.27; Rh -6.96 2.57 -2.64; Si 2.02 2.17 7.37; Rh -2.91 1.73 -7.19; O 3.51 2.47 6.86; Si -6.84 2.35 3.65; Rh 3.80 -0.62 -7.19; Rh 2.45 -2.92 -7.22; Rh -2.91 -2.93 -7.21; Rh 1.10 4.06 -7.20; Rh -4.26 -0.61 -7.19; O 2.14 0.78 8.25; Rh -6.92 0.93 -5.03; O 0.86 -1.55 8.48; O -2.92 0.14 8.38; O 0.62 -4.08 7.91; Si 5.28 -0.99 7.22; O -3.07 2.69 8.04; O 1.29 3.23 8.41; Rh -5.61 1.73 -7.20; Rh 5.15 -2.93 -7.20; Rh -0.24 0.17 -9.38; O 6.72 -0.95 6.50; Rh 1.10 -2.16 -9.38; Rh 2.44 0.17 -9.38; O 5.12 0.29 8.25; Rh -1.58 -2.16 -9.38; Rh 1.11 2.50 -9.39; Rh -2.93 0.17 -9.39; Rh -1.58 2.49 -9.39; O 5.23 -2.32 8.11; Rh 0.97 0.38 9.98; Rh -1.70 0.32 10.00; Rh -0.42 -1.99 10.02; Rh -0.32 2.66 9.99; Rh 3.78 -2.16 -9.40; Rh 3.67 0.32 9.72; Rh 2.28 -2.01 10.00; Rh -4.27 2.50 -9.39; Rh -3.08 -2.06 9.98; Rh 5.13 0.16 -9.38; Rh 2.36 2.73 10.10; Rh -3.07 2.68 9.99; Rh -4.35 0.34 9.98; Rh -5.62 0.17 -9.38; Rh 5.00 -2.06 10.03; Rh 6.47 -2.16 -9.40; Rh -0.25 -1.39 -11.55; Rh 1.09 0.94 -11.59; Rh -1.60 0.93 -11.60; Rh -5.76 2.68 9.90; Rh 2.43 -1.38 -11.61; Rh -6.96 2.49 -9.39; Rh -0.25 3.27 -11.58; Rh -2.94 -1.40 -11.59; Rh -0.34 -0.41 12.12; Rh 3.79 0.94 -11.56; Rh 1.09 -3.72 -11.59; Rh -1.60 -3.71 -11.58; Rh 1.00 1.88 12.17; Rh 2.35 -0.42 12.13; Rh -4.28 0.94 -11.57; Rh -1.70 1.91 12.11; Rh -2.94 3.26 -11.58; Rh 0.98 -2.76 12.18; Rh -1.72 -2.76 12.10; Rh -3.04 -0.44 12.19; Rh 5.11 -1.40 -11.57; Rh 7.71 -1.98 10.01; Rh 3.70 1.90 12.11; Rh 3.64 -2.75 12.11; Rh -4.39 1.90 12.10; Rh 2.35 4.24 12.18; Rh 4.99 -0.43 12.12; Rh -6.97 0.94 -11.59; Rh 6.35 -2.75 12.17"}, "notes_on_the_results": {"doubts": ["A form at the interface that relaxed about 0.2 eV lower isn't counted, since in it the materials mixed."]}, "run_times": ["relaxations with the learned potential PET-MAD, which propose the guest's sites, 4 runs (108 to 160 atoms): 100 to 1,134 s each on 16 vCPUs (AMD EPYC).", "r²SCAN relaxation, 3 runs (108 to 109 atoms): 225 to 236 s each on 8 vCPUs (AMD EPYC, Intel Xeon).", "r²SCAN single point, with a search for lower electronic states, in the DFT code, 4 runs (108 to 161 atoms): 41 to 201 s each on one H100.", "r²SCAN single point, with a search for lower electronic states, in the DFT code, 2 runs (108 to 160 atoms): 43 to 128 s each on one H200.", "PBEsol stresses of the perfect crystal, for its lattice, in the DFT code (1 atoms): 6 s on 16 vCPUs (AMD EPYC).", "PBEsol single point, with a search for lower electronic states, in the DFT code, 4 runs (108 to 160 atoms): 21 to 43 s each on one H200.", "RPBE stresses of the perfect crystal, for its lattice, in the DFT code (1 atoms): 5 s on 16 vCPUs (AMD EPYC).", "RPBE single point, with a search for lower electronic states, in the DFT code, 3 runs (108 to 161 atoms): 32 to 61 s each on one H100.", "RPBE single point, with a search for lower electronic states, in the DFT code, 3 runs (108 to 160 atoms): 23 to 56 s each on one H200.", "r²SCAN relaxation, 3 runs (160 atoms): 20 to 53 s each on one H200.", "r²SCAN relaxation, 14 runs (160 to 161 atoms): 347 to 663 s each on 16 vCPUs (AMD EPYC, Intel Xeon).", "r²SCAN single point, with a search for lower electronic states, in the DFT code, 8 runs (160 to 161 atoms): 1,281 to 1,755 s each on 16 vCPUs (AMD EPYC, Intel Xeon).", "r²SCAN relaxation, 7 runs (159 to 161 atoms): 21 to 85 s each on one H100.", "PBEsol single point, with a search for lower electronic states, in the DFT code, 2 runs (161 atoms): 37 to 48 s each on one H100."]}